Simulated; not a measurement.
{"formula": "Li3Pb2NpSe6", "space_group": "C2/m", "property": "band gap", "method": {"name": "HSE06, without phonons or spin–orbit coupling", "program": "dft", "known_error": "In our tests HSE06 left no gap in two magnets that are measured to have one of about 1 eV or more."}, "notes": ["The calculation keeps the crystal's symmetry, so it could miss a gap that needs orbitals or charges to order, or atoms to pair.", "The remaining notes are on the crystal's structure and ground state.", "A partly filled 5f shell has several states in r²SCAN, and a calculation can end in one that is up to 0.1 eV per atom above the lowest, with another gap and another ranking of the magnetic orders.", "The ground state's moments on neptunium are the spins alone, without the orbital moments that spin–orbit coupling brings. The real moments on neptunium, and their order, may be quite different, or they may vanish.", "r²SCAN+rVV10 can give a metal moments that are too large, or that the real one lacks, and can choose the wrong order."], "caution": "The crystal's structure or ground state is in some doubt; see the notes after the results.", "values": {"band_gap_eV": 0.0}, "structure": {"cell": {"a": 7.185, "b": 12.405, "c": 6.87, "beta": 110.78}, "sites": [["Li", "2a", 0, 0, 0], ["Li", "4g", 0, 0.3275, 0], ["Pb", "4h", 0, 0.1659, 0.5], ["Np", "2d", 0, 0.5, 0.5], ["Se", "4i", 0.2745, 0, 0.7609], ["Se", "8j", 0.247, 0.3425, 0.766]], "relaxed_in": "r²SCAN+rVV10", "starting_structure": "a calculated one from the Alexandria database"}, "ground_state": {"method": "r²SCAN+rVV10", "program": "dft", "energy_above_hull_meV_per_atom": 48, "band_gap_eV": 0.0, "band_gap_with_spin_orbit_eV": 0.0, "magnetic_order": "antiferromagnetic", "kind_of_order_is_decided_in_this_method": false}, "notes_on_the_results": {"notes": ["The remaining notes are on the crystal's structure and ground state.", "The ground state's Fermi level lies about 0.4 eV below a gap of about 0.6 eV, with 2 holes between them for every 24 atoms. r²SCAN puts the filled 5f levels of neptunium too high and the empty ones too low, which can close a gap.", "Its orders lie further apart than couplings of spins could put them, mostly by their fillings of the 5f orbitals, so the order is in doubt."]}, "run_times": {"this_property": ["HSE06 single point with band energies, 2 runs (24 atoms, 24 k-points, bands at 11 k-points, spin-polarised): 84 min to 2.3 h each on 32 vCPUs (Intel Xeon).", "PBEsol+U single point, with its SCF unconverged (24 atoms, 4 k-points, spin-polarised): 22 min on 4 vCPUs (Intel Xeon).", "PBEsol+U single point, 3 runs (24 atoms, 4 k-points, spin-polarised): 47 s to 19 min each on 4 vCPUs (Intel Xeon), summing to 25 min.", "PBEsol+U search for the lowest filling of the orbitals (24 atoms, 4 k-points, spin-polarised, light settings): 8.6 min on 4 vCPUs (Intel Xeon).", "Together these used 123 vCPU-hours."]}}